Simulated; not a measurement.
{"formula": "TeO2", "space_group": "P4_12_12", "property": "core-level binding energy in X-ray photoemission", "of": {"line": "O 1s"}, "method": {"name": "HSE06 without the valence electrons' spin–orbit coupling, with a core electron taken out of one atom in a supercell of 48 atoms, and the valence electrons relaxed (ΔSCF)", "program": "dft", "known_error": "In our tests without moments, this calculation in HSE06 missed 25 measured lines of B to Ti by 0.45 eV on average, mostly on the low side."}, "notes": ["The hole leaves the supercell charged. The DFT code adds 0.46 eV for its periodic images, with the electrons' permittivity of 4.8 to 5.4 that it gives in r²SCAN.", "Counted from the valence band's top, an energy tells as much of that top as of the atom's charge, and a spectrum that is counted from the Fermi level would lie higher.", "The energies are the calculation's own, with no measured line to set their scale. In the supercell, the DFT code's search for a lower state of the electrons was off. Satellites, vibrations and surfaces are left out.", "The remaining notes are on the crystal's structure and ground state.", "The gap in r²SCAN is typically 20 to 30% too narrow, by our tests."], "values": {"binding_energy_from_the_valence_band_top_eV": 527.49, "counted_from": "the valence band's top"}, "structure": {"cell": {"a": 4.845, "c": 7.704}, "sites": [["Te", "4a", 0.0299, 0.0299, 0], ["O", "8b", 0.1389, 0.262, 0.184]], "relaxed_in": "r²SCAN", "starting_structure": "a calculated one from the Materials Project"}, "ground_state": {"method": "r²SCAN", "program": "dft", "energy_above_hull_meV_per_atom": 0, "magnetic_order": "none"}, "notes_on_the_results": {"notes": ["The same calculation in plain r²SCAN gives 528.66 eV. Part of that difference is the core's own, and alike in all of the element's crystals.", "The remaining notes are on the crystal's structure and ground state.", "The crystal's relaxation began in space group P2_12_12_1 with 12 atoms in the primitive cell, and ended within 0.03 Å of the higher symmetry of space group P4_12_12."]}, "run_times": {"this_property": ["HSE06 single point (12 atoms, 32 k-points): 27 s on 16 vCPUs (Intel Xeon).", "r²SCAN DFPT permittivity and Born charges with their ground state (12 atoms, 75 k-points, further k-points of its own for the field's response): 7 s on 16 vCPUs (AMD EPYC).", "pydefect, image-charge correction: 1 s on 4 vCPUs (AMD EPYC).", "HSE06 ΔSCF core-level binding energy from a ground state and a spin-polarised core-hole run (48 atoms, 8 k-points): 40 min on 16 vCPUs (AMD EPYC).", "r²SCAN single point (12 atoms, 32 k-points): 7 s on 4 vCPUs (Intel Xeon).", "r²SCAN ΔSCF core-level binding energy from a ground state and a spin-polarised core-hole run (48 atoms, 8 k-points): 62 s on 16 vCPUs (AMD EPYC).", "Together these used 11 vCPU-hours."]}}